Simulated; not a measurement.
{"formula": "Cd4SeS3", "space_group": "R3m", "property": "point defect", "of": {"defect": "Se on S's site", "site": ["S", "3a", 0, 0, 0.5582]}, "method": {"name": "r²SCAN+rVV10 supercell at one k-point, searched from several starting structures in PBEsol, corrected for its size, and set against HSE06's band edges", "program": "VASP 6.6.1, with our DFT code for the band edges and the permittivity, and pydefect 0.10.1 for the correction", "known_error": "This sort of defect wasn't checked systematically, but donors' levels deeper than 0.1 eV were 0.4 eV from measured ones on average, and anion vacancies' 0.6 eV; formation energies were 0.5 eV off for Schottky and Frenkel pairs, nearly all in halides, and a like calculation of neutral oxygen vacancies was 0.8 eV off."}, "notes": ["An electron that might trap itself beside it wasn't sought. Only the nearest neighbours are listed, so longer bonds may be left out.", "The remaining notes are on the crystal's structure and ground state.", "The gap in r²SCAN+rVV10 is typically 20 to 30% too narrow, by our tests."], "caution": "Some of these results are doubtful; see the notes after them.", "structure": {"cell": {"a": 4.179, "c": 40.993}, "sites": [["Cd", "3a", 0, 0, 0], ["Cd", "3a", 0, 0, 0.2447], ["Cd", "3a", 0, 0, 0.4964], ["Cd", "3a", 0, 0, 0.7481], ["Se", "3a", 0, 0, 0.3091], ["S", "3a", 0, 0, 0.0617], ["S", "3a", 0, 0, 0.5582], ["S", "3a", 0, 0, 0.8099]], "relaxed_in": "r²SCAN+rVV10", "starting_structure": "a calculated one from the Alexandria database"}, "values": {"host_band_gap_eV": 1.71, "stable_charges": [0], "transition_levels": [], "formation_energy_with_fermi_level_at_valence_band_top_eV": {"0": 0.02}, "formation_energy_with_fermi_level_in_mid_gap_eV": 0.02, "growth_for_these_energies": {"favours_the_defect": "most", "chemical_potentials_from_elements_at_0_K_eV": {"Se": -1.45, "S": -1.57}, "in_equilibrium_with": ["the phases into which the crystal would decompose, in its place", "solid CdSe from the Materials Project"]}}, "ground_state": {"method": "r²SCAN+rVV10", "program": "our DFT code", "energy_above_hull_meV_per_atom": 7, "magnetic_order": "none"}, "notes_on_the_results": {"notes": ["Charges from +2 to −2 were calculated, in a supercell of 56 atoms whose images lie 11.1 Å apart. There, at one mean-value k-point, away from Γ, VASP relaxed 17 defect structures with PBEsol, and then, with r²SCAN+rVV10, the best at each charge that the defect held. A relaxation stops, often at its first step in the second functional, once it is predicted to gain under 4 meV more in the first or 8 meV in the second, and that gain is counted. One that runs out of steps may have up to 50 meV left. The size correction (after Kumagai and Oba) uses a static permittivity of 9.2. Of three sites it is on the one that is lowest at a charge of 0, by 0.00 and 0.00 eV in PBEsol. Its other charges were started only there, and on another site its levels may differ.", "Aligned by the mean electrostatic potential, HSE06's valence-band top lies 0.31 eV below r²SCAN+rVV10's, and its conduction-band bottom 0.26 eV above r²SCAN+rVV10's, whose gap is 1.15 eV with the supercell's settings. Unless it is said below, a deep level stays put while those edges move, so its depth changes by that edge's shift.", "The defect is neutral at every Fermi level, with no level in the gap.", "At a charge of 0, it has 4 Cd at 2.63 Å, where S had 4 Cd at 2.54 Å.", "These energies put the crystal 7 meV per atom above its competing phases of other formulas, which is within the functional's error, so it is taken as level with them, which narrows the chemical potentials' range or fixes them.", "With the Fermi level at the valence-band top, the formation energy is 1.06 eV at a charge of +2. By these runs that charge is never stable, and in a larger cell the defect may not keep it.", "The remaining notes are on the crystal's structure and ground state.", "Another structure of this formula, one from Alexandria in space group Pmn2_1, lies 5 meV per atom below the crystal."]}, "run_times": {"this_property": ["Our DFT code, r²SCAN single point, 2 runs (8 atoms): 6 s (64 k-points) and 13 s (196 k-points) on 4 vCPUs (AMD EPYC).", "Our DFT code, r²SCAN single point with band energies, 3 runs (8 atoms): from 8 s (64 k-points, bands at 7 k-points) to 15 s (64 k-points, bands at 41 k-points) on 4 vCPUs (AMD EPYC), summing to 33 s.", "Our DFT code, HSE06 single point (8 atoms, 100 k-points): 40 s on 16 vCPUs (AMD EPYC).", "Our DFT code, r²SCAN DFPT Γ-point phonons, permittivity and Born charges with their ground state (8 atoms, 128 k-points, 432-point k-mesh for the density and further k-points of its own for the field's response): 83 s on 16 vCPUs (AMD EPYC).", "pydefect, finite-size charge corrections, 14 runs: 2 s each on 4 vCPUs (AMD EPYC), summing to 28 s.", "Its runs, timed or not, include those on the perfect crystal, and any on an element, but not those behind its hull of competing phases."]}}